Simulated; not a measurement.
{"formula": "RbSnP2S7", "space_group": "C2", "property": "Bader charges", "method": {"name": "r²SCAN+rVV10, with Bader's analysis of the density", "program": "our DFT code", "known_error": "In our tests on over 100 crystals, our DFT code's and VASP's mean charges of an element differed by 0.01 e in the median, and by about 0.3 e at most, in perchlorates, where our DFT code's match a calculation with all the electrons."}, "notes": ["Sites are numbered by element in the order of the structure's list, and are given only where an element's atoms differ by 0.05 e or more.", "A Bader charge is not an oxidation state: in a salt it's usually smaller, and in an alloy it also counts how the atoms share the space.", "Our own script averages the atoms' charges, and gives any maximum of the density on a bond between two like atoms of a non-metal or metalloid to those atoms.", "The values leave out spin–orbit coupling.", "The remaining notes are on the crystal's structure and ground state.", "r²SCAN+rVV10 can choose the wrong magnetic order, or give one to a crystal that really has none."], "caution": "The crystal's structure or ground state is in some doubt; see the notes after the results.", "values": {"mean_charges_e": {"Rb": 0.87, "Sn": 1.39, "P": 1.62, "S": -0.78}, "charges_of_unlike_sites_e": {"S1": -0.64, "S2": -0.82, "S3": -0.8, "S4": -0.82}, "mean_basin_volumes_Å3": {"Rb": 29.3, "Sn": 18.2, "P": 10.2, "S": 30.3}}, "structure": {"cell": {"a": 8.852, "b": 10.077, "c": 6.363, "beta": 98.4}, "sites": [["Rb", "2a", 0, 0, 0], ["Sn", "2b", 0, 0.6102, 0.5], ["P", "4c", 0.1931, 0.2663, 0.5943], ["S", "2b", 0, 0.139, 0.5], ["S", "4c", 0.1333, 0.4223, 0.7632], ["S", "4c", 0.1729, 0.6498, 0.1946], ["S", "4c", 0.2083, 0.7997, 0.6666]], "relaxed_in": "r²SCAN+rVV10", "starting_structure": "a calculated one from the Alexandria database"}, "ground_state": {"method": "r²SCAN+rVV10", "program": "our DFT code", "energy_above_hull_meV_per_atom": 45, "magnetic_order": "antiferromagnetic"}, "notes_on_the_results": {"notes": ["The remaining notes are on the crystal's structure and ground state.", "The crystal's relaxation moved far from the starting structure.", "In r²SCAN+rVV10, a gap as narrow as this crystal's is often half the real one, or less."]}, "run_times": {"this_property": ["Our DFT code, r²SCAN+rVV10 single point with Bader charges (22 atoms, 192 k-points, spin-polarised): 3.4 min on 16 vCPUs (Intel Xeon)."]}}